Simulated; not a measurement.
{"material": "amorphous SiO₂/largely crystalline HfO₂ with an oxide layer of 75% Dy and 25% Ta", "family": "dipole layers between amorphous silica and largely crystalline hafnia", "design": {"dopant": "Dy", "codopant": "Ta", "share": 25}, "added_cations_1e14_per_cm2": {"Dy": 5.44, "Ta": 1.81}, "method": "Learned potentials made this structure. NEP89 quenched the two films, and PET-MAD relaxed them, and then, with every mass set to 25 u, melted the middle of the stack at 5000 K, held it at 3200 K for 4.5 ps, cooled it to 1400 K in 9 ps and then to 100 K, and relaxed it. r²SCAN in our DFT code at 500 eV (PAW, Γ point, dipole correction) then relaxed it for up to 12 steps, towards 0.12 eV/Å. Atoms tagged 0 stayed where the potentials put them, and those tagged 2 moved as one body. The undoped stacks' and crystalline oxides' values were calculated beforehand in our DFT code, with the same PAW files. A threshold shift is the vacuum step of a blank, which is the same stack with a layer of HfO₂, less this stack's. The learned potential is poor for open 4f shells, so it melted Y in place of Dy, and only the DFT relaxation tells the two apart. There Dy is trivalent, with its 4f electrons held in the core, so their levels are left out of the gap.", "check_against_measurements": "This method missed its check: for six elements, differences between mean shifts were 0.32 V off, where 0.25 was allowed and predicting no change gives 0.44. That supports a large change's direction, and not its size. The other quantities are unchecked. Measured with Dy alone, in other stacks: about −0.25 V from a 1 nm cap, of which an unknown share reached the interface (Van Elshocht et al., Journal of Vacuum Science and Technology B 27, 209, 2009).", "limits": "There is no silicon channel, gate metal or fixed charge, and the layer was put at the interface by hand. The potentials have no explicit long-range electrostatics. PET-MAD's energies favour large dipoles more than r²SCAN's do, so it probably exaggerates differences between layers. The slab's free faces can set its gap. The melt's height is fixed by an assumed volume for each oxide, which the added thickness mostly repeats.", "note": "This is one small glass. Its step scatters from glass to glass by 0.6 to 1.2 V, depending on the layer, so only the mean of many is a prediction. A state's shares are as our DFT code divides it among the atoms, and another division would give other shares.", "caution": "Some of these results are doubtful; see the notes after them.", "zero_of_the_shifts": "The blank only adds HfO₂ to HfO₂, which should shift nothing, yet its vacuum step lies 0.26 ± 0.05 V from that of the stack with no layer, for an unknown cause. So the zero of these shifts is unsure by about that much, and those from the blank were mostly more negative than the measured ones.", "threshold_shift_of_all_cells_V": {"mean": -0.302, "standard_error": 0.072, "cells": 127, "mean_from_the_stack_with_no_layer": -0.039}, "r2SCAN": {"vacuum_step_hafnia_less_silica_eV": -0.608, "slab_gap_eV": 4.306, "highest_filled_state_shares": {"O": 0.95, "Si": 0.0, "Hf": 0.05, "Dy": 0.0, "Ta": 0.0}, "lowest_empty_state_shares": {"O": 0.4, "Si": 0.0, "Hf": 0.59, "Dy": 0.0, "Ta": 0.0}, "threshold_shift_V": -0.743, "largest_force_left_eV_per_angstrom": 0.684, "dopants": {"Dy": {"effective_coordination_number": 5.1, "oxygen_bond_angstrom": 2.257, "share_of_its_oxygens_on_Si": 0.19, "share_of_its_oxygens_on_Hf": 0.81}, "Ta": {"effective_coordination_number": 4.41, "oxygen_bond_angstrom": 1.892, "share_of_its_oxygens_on_Si": 0.11, "share_of_its_oxygens_on_Hf": 0.67}}, "Si_O_Si_bridges": 45, "oxygens_on_one_Si": 6, "O_O_bonds": 0}, "structure_from_the_learned_potentials": {"cell_angstrom": [10.5, 10.5, 29.0], "elements": "O O O O Si O O Si O Si O Si O O O O O Si Si O O Si Si Si O Si O O O Si O O O Si Si O O O Si O Si O O Si O Si O O Si O O O O O Si O O O O O O Si O Si Si O O O Si O O Si O O Hf O O O O O Hf O Hf Hf O O O Hf Hf O Hf Hf O O Hf Hf O O O O O O O O O Hf O O Hf Hf O O O O O O O Hf O O O Hf Hf Hf O Hf Hf O O O Hf O O O Hf O O O Hf O Hf O Hf O Dy Dy O O O Dy Ta O Dy Dy Dy O O O O O O O O Ta O O", "tags": "1110101011001110101010100111111101010000011100000000000110011100111100011122121222121121222221111111221212212122121121211121112222122112211121221111111111111111111111", "positions_angstrom": [[4.75, 6.1, 12.545], [7.965, 7.99, 9.902], [9.707, 1.95, 12.038], [5.884, 2.443, 5.435], [0.759, 1.709, 11.542], [0.564, 1.267, 5.35], [7.125, 1.872, 12.099], [8.22, 1.629, 8.236], [8.851, 5.795, 8.949], [4.472, 5.424, 11.087], [4.979, 0.571, 7.201], [3.121, 4.092, 7.618], [7.71, 7.496, 12.717], [0.772, 9.214, 9.87], [3.559, 7.754, 14.478], [8.508, 2.124, 5.196], [9.673, 8.929, 11.863], [9.2, 8.319, 5.813], [1.636, 8.236, 8.94], [8.0, 7.351, 5.207], [5.603, 1.201, 9.599], [5.835, 0.018, 8.454], [8.638, 7.749, 11.423], [1.862, 1.843, 8.713], [3.276, 1.653, 5.567], [4.517, 7.755, 8.988], [8.42, 1.855, 9.778], [2.984, 4.947, 8.967], [0.425, 4.514, 10.18], [1.765, 5.382, 9.951], [8.44, 4.053, 11.03], [1.194, 6.754, 9.396], [7.012, 6.582, 7.484], [9.405, 5.158, 10.328], [3.934, 6.487, 6.105], [3.158, 8.478, 9.46], [9.583, 1.3, 7.432], [5.411, 6.386, 5.411], [4.66, 1.943, 6.385], [0.157, 7.94, 5.163], [6.974, 6.236, 5.882], [1.141, 0.193, 11.991], [3.197, 2.036, 9.622], [8.383, 2.437, 11.271], [1.915, 0.639, 7.621], [9.534, 1.0, 5.829], [1.792, 3.168, 7.75], [2.84, 7.321, 5.246], [8.152, 7.243, 8.444], [7.395, 0.229, 8.047], [2.162, 9.77, 5.36], [4.149, 7.168, 7.547], [7.429, 4.682, 5.564], [3.195, 5.057, 6.33], [1.643, 8.293, 5.743], [4.559, 1.526, 11.873], [4.975, 6.552, 9.989], [9.048, 9.944, 5.562], [7.467, 2.858, 7.477], [9.54, 6.395, 11.353], [4.866, 3.866, 10.679], [5.871, 1.015, 12.711], [4.41, 3.12, 7.474], [1.981, 0.748, 5.976], [4.579, 2.209, 10.418], [0.756, 1.726, 9.882], [5.585, 8.978, 8.848], [1.577, 2.808, 12.358], [7.337, 3.072, 5.869], [9.196, 7.953, 7.416], [1.437, 8.235, 7.34], [0.763, 9.196, 11.525], [2.423, 6.35, 17.716], [0.507, 8.686, 19.958], [2.193, 0.585, 23.408], [0.441, 6.984, 23.833], [2.866, 4.842, 14.581], [2.197, 9.832, 21.824], [2.446, 0.638, 14.641], [5.694, 9.839, 21.821], [9.192, 0.586, 23.406], [5.694, 7.312, 22.022], [5.787, 10.082, 19.728], [5.693, 0.589, 23.405], [5.8, 8.707, 18.208], [5.204, 6.456, 17.181], [5.693, 2.062, 22.015], [5.633, 4.816, 19.72], [7.444, 8.426, 22.305], [7.444, 4.544, 23.778], [5.693, 5.838, 23.41], [0.445, 3.172, 22.307], [3.945, 4.543, 23.781], [0.624, 3.446, 20.14], [7.184, 7.352, 17.485], [7.508, 2.131, 18.487], [3.911, 8.686, 20.13], [7.113, 6.068, 19.151], [3.971, 6.032, 19.756], [5.291, 3.792, 18.096], [0.443, 4.542, 23.778], [9.194, 7.307, 22.012], [5.958, 9.921, 12.864], [7.446, 6.986, 23.832], [7.457, 8.754, 20.262], [7.444, 3.176, 22.304], [2.193, 7.304, 22.018], [2.328, 3.688, 18.134], [3.942, 8.424, 22.308], [0.43, 2.186, 18.513], [7.444, 9.794, 23.78], [0.442, 9.791, 23.775], [8.83, 5.828, 16.931], [2.194, 2.055, 22.017], [2.27, 8.878, 17.959], [1.727, 8.139, 12.276], [3.941, 6.984, 23.837], [3.983, 7.575, 18.404], [9.195, 2.058, 22.017], [7.543, 2.845, 16.495], [3.899, 3.448, 20.219], [2.148, 4.91, 19.664], [3.943, 3.175, 22.306], [0.548, 7.621, 18.049], [2.158, 1.104, 18.171], [2.167, 10.153, 19.697], [2.193, 5.835, 23.41], [5.693, 4.59, 21.823], [3.943, 1.735, 23.832], [3.945, 9.793, 23.782], [3.937, 2.191, 18.564], [7.442, 1.736, 23.83], [9.191, 9.835, 21.822], [0.409, 0.705, 19.951], [2.602, 6.5, 13.269], [9.194, 4.584, 21.82], [0.443, 1.733, 23.836], [0.412, 7.916, 16.025], [9.131, 9.908, 19.655], [2.75, 5.516, 11.28], [9.193, 5.838, 23.404], [0.18, 3.057, 16.255], [0.444, 8.421, 22.304], [2.196, 4.584, 21.825], [3.719, 4.817, 16.576], [5.851, 7.974, 13.77], [9.211, 0.958, 18.149], [7.289, 7.622, 15.494], [7.279, 3.474, 20.1], [2.272, 9.126, 15.547], [4.102, 1.087, 15.293], [9.228, 3.518, 18.341], [9.356, 6.815, 14.665], [9.026, 5.146, 19.714], [0.933, 3.82, 14.136], [3.856, 2.515, 16.429], [3.945, 0.676, 19.96], [4.307, 9.968, 16.112], [5.727, 1.145, 18.246], [9.055, 8.336, 18.176], [9.194, 4.578, 14.556], [5.558, 1.597, 14.205], [0.731, 6.008, 13.734], [8.998, 3.963, 16.341], [7.507, 0.699, 19.964], [0.458, 6.036, 19.328]]}, "structure_after_r2SCAN": {"cell_angstrom": [10.5, 10.5, 29.0], "elements": "O O O O Si O O Si O Si O Si O O O O O Si Si O O Si Si Si O Si O O O Si O O O Si Si O O O Si O Si O O Si O Si O O Si O O O O O Si O O O O O O Si O Si Si O O O Si O O Si O O Hf O O O O O Hf O Hf Hf O O O Hf Hf O Hf Hf O O Hf Hf O O O O O O O O O Hf O O Hf Hf O O O O O O O Hf O O O Hf Hf Hf O Hf Hf O O O Hf O O O Hf O O O Hf O Hf O Hf O Dy Dy O O O Dy Ta O Dy Dy Dy O O O O O O O O Ta O O", "tags": "1110101011001110101010100111111101010000011100000000000110011100111100011122121222121121222221111111221212212122121121211121112222122112211121221111111111111111111111", "positions_angstrom": [[4.819, 6.098, 12.439], [7.968, 8.061, 9.836], [9.701, 2.119, 12.014], [5.884, 2.443, 5.435], [0.731, 1.834, 11.489], [0.564, 1.267, 5.35], [7.112, 1.986, 12.137], [8.22, 1.629, 8.236], [8.855, 5.814, 8.917], [4.518, 5.417, 11.007], [4.979, 0.571, 7.201], [3.121, 4.092, 7.618], [7.669, 7.516, 12.532], [0.821, 9.269, 9.883], [3.618, 7.822, 14.241], [8.508, 2.124, 5.196], [9.662, 8.976, 11.831], [9.2, 8.319, 5.813], [1.649, 8.263, 8.941], [8.0, 7.351, 5.207], [5.584, 1.182, 9.611], [5.835, 0.018, 8.454], [8.65, 7.808, 11.318], [1.862, 1.843, 8.713], [3.276, 1.653, 5.567], [4.535, 7.759, 8.971], [8.392, 1.872, 9.786], [2.969, 4.973, 8.935], [0.413, 4.542, 10.149], [1.754, 5.407, 9.912], [8.383, 4.129, 10.961], [1.179, 6.791, 9.396], [7.012, 6.582, 7.484], [9.403, 5.199, 10.299], [3.934, 6.487, 6.105], [3.174, 8.459, 9.476], [9.583, 1.3, 7.432], [5.411, 6.386, 5.411], [4.66, 1.943, 6.385], [0.157, 7.94, 5.163], [6.974, 6.236, 5.882], [1.052, 0.328, 12.007], [3.184, 2.014, 9.635], [8.345, 2.522, 11.258], [1.915, 0.639, 7.621], [9.534, 1.0, 5.829], [1.792, 3.168, 7.75], [2.84, 7.321, 5.246], [8.152, 7.243, 8.444], [7.395, 0.229, 8.047], [2.162, 9.77, 5.36], [4.149, 7.168, 7.547], [7.429, 4.682, 5.564], [3.195, 5.057, 6.33], [1.643, 8.293, 5.743], [4.574, 1.622, 11.905], [5.031, 6.539, 9.916], [9.048, 9.944, 5.562], [7.467, 2.858, 7.477], [9.571, 6.465, 11.279], [4.881, 3.87, 10.585], [5.882, 1.021, 12.676], [4.41, 3.12, 7.474], [1.981, 0.748, 5.976], [4.574, 2.215, 10.417], [0.716, 1.751, 9.838], [5.593, 8.977, 8.821], [1.602, 2.948, 12.198], [7.337, 3.072, 5.869], [9.196, 7.953, 7.416], [1.437, 8.235, 7.34], [0.743, 9.325, 11.53], [2.328, 7.038, 16.855], [0.21, 9.171, 19.571], [1.943, 1.107, 22.936], [0.191, 7.506, 23.36], [2.871, 4.922, 14.253], [1.947, 10.354, 21.352], [2.734, 0.878, 14.442], [5.444, 10.361, 21.348], [8.942, 1.109, 22.934], [5.444, 7.834, 21.549], [5.509, 10.522, 19.248], [5.443, 1.111, 22.933], [5.737, 9.146, 17.774], [5.147, 6.867, 16.787], [5.443, 2.584, 21.543], [5.451, 5.38, 19.267], [7.194, 8.948, 21.832], [7.194, 5.066, 23.305], [5.443, 6.361, 22.937], [0.195, 3.694, 21.834], [3.695, 5.065, 23.309], [0.349, 3.971, 19.635], [7.059, 7.799, 17.111], [7.107, 2.67, 18.005], [3.671, 9.179, 19.544], [7.033, 6.52, 18.752], [3.737, 6.529, 19.094], [5.27, 4.117, 17.744], [0.193, 5.064, 23.305], [8.944, 7.829, 21.539], [6.003, 9.945, 12.53], [7.196, 7.508, 23.359], [7.222, 9.264, 19.806], [7.194, 3.698, 21.831], [1.943, 7.827, 21.546], [2.269, 4.299, 17.656], [3.692, 8.946, 21.836], [0.07, 2.596, 18.093], [7.194, 10.316, 23.307], [0.192, 10.313, 23.303], [8.762, 6.17, 16.445], [1.944, 2.577, 21.544], [1.856, 9.453, 17.551], [1.731, 8.403, 12.404], [3.691, 7.507, 23.364], [3.789, 8.221, 17.678], [8.945, 2.58, 21.544], [7.281, 3.27, 15.978], [3.677, 3.999, 19.775], [1.995, 5.415, 19.245], [3.693, 3.697, 21.834], [0.348, 8.14, 17.52], [1.886, 1.672, 17.806], [1.891, 10.64, 19.249], [1.943, 6.357, 22.938], [5.443, 5.112, 21.35], [3.693, 2.257, 23.36], [3.695, 10.315, 23.309], [3.661, 2.702, 18.167], [7.192, 2.258, 23.358], [8.941, 10.357, 21.349], [0.109, 1.173, 19.53], [2.634, 6.55, 13.104], [8.944, 5.106, 21.348], [0.193, 2.255, 23.363], [0.155, 8.389, 15.506], [8.868, 10.389, 19.189], [2.787, 5.569, 11.194], [8.943, 6.36, 22.931], [-0.032, 3.332, 15.943], [0.194, 8.943, 21.831], [1.946, 5.106, 21.353], [3.7, 5.253, 16.2], [5.807, 8.06, 13.528], [8.892, 1.404, 17.704], [7.239, 7.968, 15.133], [7.049, 3.97, 19.675], [2.103, 9.312, 14.845], [4.217, 1.141, 15.464], [8.887, 3.91, 17.886], [9.284, 7.097, 14.292], [8.946, 5.561, 19.229], [0.905, 3.979, 13.955], [3.744, 2.831, 16.057], [3.719, 1.188, 19.522], [3.913, 9.832, 16.101], [5.344, 1.436, 17.536], [8.861, 8.813, 17.716], [9.126, 4.808, 14.111], [5.648, 1.324, 14.263], [0.758, 6.157, 13.565], [8.798, 4.304, 15.883], [7.128, 1.227, 19.426], [0.369, 6.522, 18.736]]}, "notes_on_the_results": {"known_limit": "Where our DFT code holds a lanthanide's 4f shell in the core, it uses pslibrary's PAW files with an added f projector. That projector was set by agreement with VASP, so a repeat in VASP isn't wholly independent. "}, "run_times": ["melt and quench of 2 cells with the learned potential PET-MAD, 64 runs (166 atoms): 2,088 to 6,981 s each on 4 vCPUs (AMD EPYC, Intel Xeon).", "r²SCAN relaxation in our DFT code, 127 runs (166 atoms): 126 to 1,321 s each on 16 vCPUs (AMD EPYC, Intel Xeon).", "HSE06 single point in our DFT code, 4 runs (166 atoms): 553 to 970 s each on 16 vCPUs (AMD EPYC, Intel Xeon)."]}